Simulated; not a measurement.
{"title": "HF breaking the Si–O back bond of (*O)₃SiCl, on α-cristobalite SiO₂(101) with 4.9 single silanols per nm²", "sort": "cleavage of a back bond", "process": "chemical etching, by neutral molecules or atoms in a vacuum, with no ions, light or solvent", "equation": "(*O)₃SiCl + HF(g) → (*O)₂SiClF + *OH", "notation": "A star marks an atom that is bound to the rest of the solid, a dot a dangling bond, and (g) one molecule or atom in the gas.", "surface": "α-cristobalite SiO₂(101) with 4.9 single silanols per nm². On the reacting Si atom, Cl took the place of OH.", "molecules": ["HF, hydrogen fluoride"], "series": [{"series": "A molecule breaks one of a surface atom's bonds (the proton's relay: none; the surface: α-cristobalite SiO₂(101) with 4.9 single silanols per nm²; the site: 1; the bond: to *O (a back bond); the atom's end groups: Cl; the atom's bonds to the solid: 3)", "what_changes": "the etchant", "here": "HF"}, {"series": "A molecule breaks one of a surface atom's bonds (the etchant: HF; the surface: α-cristobalite SiO₂(101) with 4.9 single silanols per nm²; the site: 1; the bond: to *O (a back bond); the atom's end groups: Cl; the atom's bonds to the solid: 3)", "what_changes": "the proton's relay", "here": "none"}, {"series": "A molecule breaks one of a surface atom's bonds (the etchant: HF; the proton's relay: none; the surface: α-cristobalite SiO₂(101) with 4.9 single silanols per nm²; the site: 1; the bond: to *O (a back bond); the atom's bonds to the solid: 3)", "what_changes": "the atom's end groups", "here": "Cl"}, {"series": "A molecule breaks one of a surface atom's bonds (the etchant: HF; the proton's relay: none; the atom's end groups: Cl; the atom's bonds to the solid: 3; the kind of bond: one to the solid)", "what_changes": "the surface and its site, and where an atom has unlike bonds the one that breaks", "here": "α-cristobalite SiO₂(101) with 4.9 single silanols per nm²; site 1; (*O)₃SiCl; bond to *O (a back bond)"}, {"series": "A molecule breaks one of a surface atom's bonds (the etchant: HF; the proton's relay: none; the surface: α-cristobalite SiO₂(101) with 4.9 single silanols per nm²; the site: 1; the atom's end groups at first: Cl; the kind of bond: one to the solid; the earlier steps' gas: HCl)", "what_changes": "the number of earlier steps on that atom", "here": "0, (*O)₃SiCl, bond to *O (a back bond)"}], "method": {"slab": "The slab was cut from the bulk crystal, with two sheets of tetrahedra. Its lowest layers are held at the bulk's places, and their cut bonds are capped with H. Its top was annealed with the learned potential PET-MAD-S 1.6, and r²SCAN+rVV10 then chose among several forms. For this record DFT relaxed all but the 40 held atoms of the slab's 111 (Si₃₂H₁₅O₆₃Cl), in a periodic cell of 12.86 by 12.86 Å at 99° (1.63 nm²) that is 22.5 Å high. The cell's sides and the held atoms' places were set beforehand, with our DFT code, another plane-wave PAW code.", "dft": "Plane-wave PAW DFT in VASP 6.6.1, with a cutoff of 500 eV, the Γ point alone, Gaussian smearing of 0.01 eV and a dipole correction. Each gas is one molecule in a box, at the same cutoff. The PAW datasets are VASP's Cl_h, F_GW_new, H_GW, O_GW_new and Si, whose projectors are applied in real space on slabs. Structures were converged on r²SCAN+rVV10's own forces, to 0.03 eV/Å unless a doubt says otherwise, by our optimiser, in which a learned potential only chooses the next point. Each energy is then a single point from a fresh start, with its total moment held at a whole number. Where a closed shell on a slab had orbitals that polarise easily, or a narrow gap, a start with opposed moments was tried too, and a triplet if that won, if the gap was narrow or, in r²SCAN+rVV10, if one atom had filled and empty levels close together. A molecule with a small gap was tried at other total moments. Other methods began from r²SCAN+rVV10's moments, and on a slab kept an open shell's total. The lowest state is given, and that search can miss a lower one. The values in HSE06-D3(BJ), rev-vdW-DF2 and RPBE are such single points on r²SCAN+rVV10's structures, and not those methods' own minima or saddles. RPBE has no dispersion term, so can put a state that dispersion binds, as it does a large adsorbed molecule, far too high. Short launches in RPBE start each run, seed its spins, and print the charges of r²SCAN+rVV10's orbitals, which they then hold still. Their energies and forces, of which VASP can warn, aren't used. HSE06's exact exchange is on VASP's coarser grid (PRECFOCK = Fast), which by an estimate puts about 1% of such cases off by 0.02 to 0.05 eV, or over 10% of a small value.", "search": "Paths were searched with the potential PET-MAD (PET-MAD-S 1.6, learned from r²SCAN without spin), with D3(BJ) added. From 3 choices of reacting atoms it relaxed 166 poses with the bonds half made, tried to climb from 16 of them to saddles, and drove the bonds from 16 other starts, and found 21 paths, repeats included. 4 of the lowest paths were then tried in DFT. The record gives one that runs downhill from the gas if there is one, and otherwise the lowest, preferring those without side reactions. Each saddle has a negative curvature in DFT, and was followed down on both sides. A lower path, or another reaction altogether, may exist. Any barrier between the gas and the path's start wasn't searched for in DFT. Beside those counts, a second search from 30 new starts, with another learned potential, offered DFT one further path. The path that is given came from it. The lowest product was also sought by a second search, from new starts.", "clusters": "A value “on a cluster” is the slab's in HSE06-D3(BJ), plus the named method's less HSE06-D3(BJ)'s on H6ClFO3Si2, which is cut from each structure around the reacting atoms, with H on its 5 cut bonds. A gas is its own cluster. Those runs are PySCF's, all-electron and scalar-relativistic (X2C), with density fitting and no counterpoise correction. The functionals are in x2c-TZVPPall with added diffuse functions, and the VV10 and rVV10 terms are evaluated on densities that were converged without them. CCSD(T) is on restricted Hartree–Fock orbitals in x2c-TZVPPall, with a frozen core, and without the empty natural orbitals that MP2 and HSE06 hardly fill. MP2 adds those orbitals and the step to x2c-QZVPPall with diffuse functions, without extrapolating. Whatever the cluster leaves out, such as most of a molecule's binding by dispersion, stays the hybrid's. As a test of the cut, the change from r²SCAN+rVV10 to HSE06-D3(BJ) in the barrier differs by 0.05 eV between cluster and slab, or 3% of that value. In six steps of deposition, ωB97M-V's values on a cluster lay a mean 0.07 eV (6%) from its values on the whole slab in our DFT code, mostly binding more, and 0.19 eV (25%) for one adsorption.", "zero_point_terms": "They are harmonic, from the vibrations of 8 atoms at and around the reacting bonds, with all the others held. DFT's are from central differences of 0.03 Å, which soften the turning of an X–H, so that a free H₂'s or HF's reads up to about 200i cm⁻¹. "}, "known_errors": ["Where 17 saddles from the same search were set against experiments, mostly for small molecules on silicon and metals, r²SCAN+rVV10's energy from the gas was off by 0.38 eV on average (70% of their mean size), and too low in 16. Against seven measured activation energies of eliminations from silanes, halodisilanes and germanes in the gas, r²SCAN+rVV10 with zero-point terms was off by 0.18 eV on average (8%), and missed our mark on the changes between like reactions (0.28 eV off, or about 100% of their mean size). On those molecules ωB97M-V (7%) and CCSD(T) (5%) met our marks. The highest step of one atom's removal didn't predict the measured activation energies of eight whole etches of Si and SiO₂, and missed our mark. Three of those, all by halogens or their atoms, had a stage for which no path to a stable product was found, and the other five were off by 0.8 eV on average (about 80%). These checks, and any counts of repeated searches, are from calculations in our DFT code, another code. The quickest 26 of 28 steps that were searched afresh in both codes had the same sort of outcome, though in one a search found only a part of the path. Their r²SCAN+rVV10 barriers and other energies differed by a mean 0.018 eV (under 2%), and by at most 0.05 eV but for two reaction energies (0.13 and 0.28 eV), whose searches probably found different products. The other 2 weren't compared.", "In a random 44 steps with a whole barrier, a harder search from another seed moved that by a mean 0.04 eV (3%), and lowered no highest saddle by over 0.05 eV, but in two it found only a barrier 0.3 or 0.5 eV (5 or 48%) higher. Of eight with a partial or stray path, it lowered one by 1.05 eV (75% of those barriers' mean). Of 11 with no barrier, it gave a saddle in one. ", "Energies are electronic ones, extrapolated to no smearing, with no zero-point, thermal or entropy terms and no spin–orbit coupling. They hold for this slab and coverage, and the slab's size wasn't varied for this case."], "reacting_bonds": {"mechanism_searched": "The reacting Si atom gains F, and the O atom from which it parts gains H.", "site_and_mechanism": "directly", "bonds_to_form": ["Si81–F112", "O85–H113"], "bonds_to_break": ["F112–H113", "Si81–O85"]}, "outcome": "One saddle was found on the path.", "values": [{"quantity": "barrier", "definition": "The energy of the saddle less that of the adsorbed complex. The path itself starts 0.24 eV above the latter, and no barrier between those two was calculated.", "eV": {"r²SCAN+rVV10": 1.58, "CCSD(T) on a cluster": 1.77, "HSE06-D3(BJ)": 1.65, "rev-vdW-DF2": 1.51, "RPBE": 1.68, "ωB97M-V on a cluster": 1.65}, "agreement": "The slab's 3 methods with dispersion span 0.14 eV, or 9% of r²SCAN+rVV10's value.", "zero_point_term_to_add_eV": {"r²SCAN+rVV10": -0.07}}, {"quantity": "saddle's energy from the gas", "definition": "The energy of the saddle less that of the reactants apart. It's negative where the saddle lies below the gas's level.", "eV": {"r²SCAN+rVV10": 0.92, "CCSD(T) on a cluster": 1.18, "HSE06-D3(BJ)": 1.05, "rev-vdW-DF2": 0.91, "RPBE": 1.34, "ωB97M-V on a cluster": 1.05}, "agreement": "The slab's 3 methods with dispersion agree on the sign, and span 0.14 eV, or 15% of r²SCAN+rVV10's value. RPBE, without dispersion, has the same sign as r²SCAN+rVV10.", "zero_point_term_to_add_eV": {"r²SCAN+rVV10": 0.01}}, {"quantity": "reverse barrier", "definition": "The energy of the saddle less that of the path's end.", "eV": {"r²SCAN+rVV10": 0.4, "CCSD(T) on a cluster": 0.48, "HSE06-D3(BJ)": 0.37, "rev-vdW-DF2": 0.24, "RPBE": 0.07, "ωB97M-V on a cluster": 0.38}, "agreement": "The slab's 3 methods with dispersion span 0.16 eV, or 40% of r²SCAN+rVV10's value.", "zero_point_term_to_add_eV": {"r²SCAN+rVV10": -0.09}}, {"quantity": "adsorption energy", "definition": "The energy of the adsorbed complex less that of the reactants apart. It's negative where the gas binds, before it reacts. Only places near the reacting sites were searched.", "eV": {"r²SCAN+rVV10": -0.66, "CCSD(T) on a cluster": -0.59, "HSE06-D3(BJ)": -0.6, "rev-vdW-DF2": -0.6, "RPBE": -0.34, "ωB97M-V on a cluster": -0.6}, "agreement": "The slab's 3 methods with dispersion agree on the sign, and span 0.06 eV, or 9% of r²SCAN+rVV10's value. RPBE, without dispersion, has the same sign as r²SCAN+rVV10.", "zero_point_term_to_add_eV": {"r²SCAN+rVV10": 0.08}}, {"quantity": "reaction energy", "definition": "The energy of the path's end less that of the reactants apart. It's negative where the step releases energy. The product is the minimum in which this path ends, and may not be the lowest.", "eV": {"r²SCAN+rVV10": 0.52, "CCSD(T) on a cluster": 0.71, "HSE06-D3(BJ)": 0.68, "rev-vdW-DF2": 0.67, "RPBE": 1.27, "ωB97M-V on a cluster": 0.67}, "agreement": "The slab's 3 methods with dispersion agree on the sign, and span 0.16 eV, or 31% of r²SCAN+rVV10's value. RPBE, without dispersion, has the same sign as r²SCAN+rVV10.", "zero_point_term_to_add_eV": {"r²SCAN+rVV10": 0.1}}, {"quantity": "reaction energy to the lowest product found", "definition": "The same equation's energy, to the lowest product of a separate search over sites and conformers, which a learned potential proposed and DFT relaxed. No path to that product was calculated. This case's series take this value. Its route or site: directly. In it O57 is bonded to H113 and Si53; Si81 is bonded to F112, O78, O85 and Cl111; F112 is bonded to Si81; H113 is bonded to O57.", "eV": {"r²SCAN+rVV10": -0.46, "HSE06-D3(BJ)": -0.31, "rev-vdW-DF2": -0.35, "RPBE": -0.08}, "agreement": "The slab's 3 methods with dispersion agree on the sign, and span 0.15 eV, or 33% of r²SCAN+rVV10's value. RPBE, without dispersion, has the same sign as r²SCAN+rVV10."}], "rate_constants": {"about": "log₁₀ of rates in s⁻¹ over one saddle at one site, by harmonic transition-state theory. Each takes its method's energies, and r²SCAN+rVV10's quantum vibrations of the atoms that the zero-point terms cover, with those under 50 cm⁻¹ raised to that. The spread is that of the methods with dispersion. It isn't the whole error, since tunnelling, other paths, anharmonic motion and the other atoms' entropy are left out. None is given where a barrier is too low for the theory, or from a molecule that the method binds by under 3kT. They haven't been checked against measurements, and aren't rates of growth or etching.", "tables": [{"of": "From the gas over the saddle. It's for a free site and an ideal gas at 1 Torr, and holds while adsorbed molecules mostly desorb again. None is given where they would mostly fill the site.", "rates": [{"celsius": 25, "log10_per_second": {"r²SCAN+rVV10": null, "CCSD(T) on a cluster": -17.4, "HSE06-D3(BJ)": -15.1, "rev-vdW-DF2": -12.8, "RPBE": -20.0, "ωB97M-V on a cluster": -15.1}}, {"celsius": 250, "log10_per_second": {"r²SCAN+rVV10": -6.4, "CCSD(T) on a cluster": -8.9, "HSE06-D3(BJ)": -7.6, "rev-vdW-DF2": -6.3, "RPBE": -10.4, "ωB97M-V on a cluster": -7.6}, "spread_in_decades": 2.6}, {"celsius": 600, "log10_per_second": {"r²SCAN+rVV10": -2.8, "CCSD(T) on a cluster": -4.4, "HSE06-D3(BJ)": -3.6, "rev-vdW-DF2": -2.8, "RPBE": -5.3, "ωB97M-V on a cluster": -3.6}, "spread_in_decades": 1.6}]}, {"of": "From the adsorbed complex over the saddle. The molecule can desorb instead, so this doesn't rank gases by how readily they react.", "rates": [{"celsius": 25, "log10_per_second": {"r²SCAN+rVV10": -13.3, "CCSD(T) on a cluster": -16.5, "HSE06-D3(BJ)": -14.4, "rev-vdW-DF2": -12.0, "RPBE": -14.9, "ωB97M-V on a cluster": -14.5}, "spread_in_decades": 4.5}, {"celsius": 250, "log10_per_second": {"r²SCAN+rVV10": -2.3, "CCSD(T) on a cluster": -4.1, "HSE06-D3(BJ)": -2.9, "rev-vdW-DF2": -1.6, "RPBE": -3.2, "ωB97M-V on a cluster": -3.0}, "spread_in_decades": 2.5}, {"celsius": 600, "log10_per_second": {"r²SCAN+rVV10": 3.5, "CCSD(T) on a cluster": 2.4, "HSE06-D3(BJ)": 3.1, "rev-vdW-DF2": 3.9, "RPBE": 3.0, "ωB97M-V on a cluster": 3.1}, "spread_in_decades": 1.5}]}, {"of": "Backwards from the path's end over the saddle.", "rates": [{"celsius": 25, "log10_per_second": {"r²SCAN+rVV10": 7.4, "CCSD(T) on a cluster": 6.0, "HSE06-D3(BJ)": 7.9, "rev-vdW-DF2": 10.0, "RPBE": null, "ωB97M-V on a cluster": 7.7}, "spread_in_decades": 4.0}, {"celsius": 250, "log10_per_second": {"r²SCAN+rVV10": 9.6, "CCSD(T) on a cluster": 8.8, "HSE06-D3(BJ)": 9.9, "rev-vdW-DF2": 11.1, "RPBE": null, "ωB97M-V on a cluster": 9.8}, "spread_in_decades": 2.3}, {"celsius": 600, "log10_per_second": {"r²SCAN+rVV10": 10.8, "CCSD(T) on a cluster": 10.3, "HSE06-D3(BJ)": 11.0, "rev-vdW-DF2": 11.7, "RPBE": null, "ωB97M-V on a cluster": 10.9}, "spread_in_decades": 1.4}]}]}, "notes": ["Where two minima follow each other on the path, the saddle between them wasn't located. They can differ in conformation or in bonding.", "Si81–O85 parted between intermediate 1 and the path's end, along a rough scan that rose by 0.01 eV at most and stayed below the highest saddle."], "states": {"about": "All of these are r²SCAN+rVV10's, unless a key names another method. An atom's number is its place in the cell, and a bonded neighbour is any atom within about 1.3 times the sum of the covalent radii, which at a saddle can be a mere contact. Energies count from the surface before the step, with any arriving gas far away. An imaginary wavenumber is from DFT's curvature along a direction that the optimiser's model gave, so its size is roughly a lower limit. Stiff vibrations are the harmonic ones above 1300 cm⁻¹, of the atoms around the reacting bonds alone. A slab's gap and edges are those of the whole thin slab at its k-points, surface states and underside included, so they aren't the material's own. Where a molecule has no bound empty level, its LUMO is a state of its box. The dipole is the whole cell's, and is positive where its positive end is on top. Bader's charges are from VASP's smooth valence density, in basins that critic2 found, and in tests lay up to 0.23 e from those of our DFT code (about 6% of Si's, and 10% of H's). ", "in_order": [{"state": "the surface before the step", "is": "a minimum", "lengths_Å": {"Si81–O85": 1.61}, "bonded_neighbours_Å": {"Si81": "O85 1.61, O78 1.61, O57 1.61, Cl111 2.04", "O85": "Si81 1.61, Si61 1.62"}, "bader_charges_e": {"Si81": 3.18, "O85": -1.62}, "gap_eV": {"r²SCAN+rVV10": 6.64, "HSE06-D3(BJ)": 7.7}, "band_edges_from_the_vacuum_eV": {"r²SCAN+rVV10": {"highest_filled": -8.23, "lowest_empty": -1.58}, "HSE06-D3(BJ)": {"highest_filled": -9.13, "lowest_empty": -1.43}}, "dipole_e_Å": -0.13, "angles_deg": {"Si81–O85–Si61": 141}}, {"state": "the arriving gas", "is": "a molecule of HF", "lengths_Å": {"F112–H113": 0.92}, "stiff_vibrations_per_cm": [4055], "bonded_neighbours_Å": {"F112": "H113 0.92", "H113": "F112 0.92"}, "bader_charges_e": {"F112": -0.77, "H113": 0.77}, "homo_lumo_gap_eV": {"r²SCAN+rVV10": 9.72, "HSE06-D3(BJ)": 10.73}}, {"state": "the adsorbed complex", "is": "a minimum off the path, the lowest that was found with the gas whole, which may lie at another site", "energy_eV": -0.66, "lengths_Å": {"F112–H113": 0.95, "H113–O97": 1.65, "F112–H102": 1.9}, "stiff_vibrations_per_cm": [3371], "bonded_neighbours_Å": {"O97": "H101 0.97, Si73 1.64", "H102": "O98 0.97", "F112": "H113 0.95", "H113": "F112 0.95"}, "bader_charges_e": {"O97": -1.48, "H102": 0.68, "F112": -0.81, "H113": 0.77, "sum over the atoms from the gas": -0.03}, "gap_eV": {"r²SCAN+rVV10": 6.61, "HSE06-D3(BJ)": 7.66}, "dipole_e_Å": -0.25}, {"state": "the path's start", "is": "a minimum", "energy_eV": -0.42, "lengths_Å": {"Si81–F112": 3.63, "O85–H113": 1.76, "F112–H113": 0.94, "Si81–O85": 1.63}}, {"state": "the saddle", "is": "a saddle", "energy_eV": 0.92, "lengths_Å": {"Si81–F112": 1.91, "O85–H113": 1.12, "F112–H113": 1.25, "Si81–O85": 1.76}, "angles_deg": {"H113–F112–Si81": 75, "O85–Si81–F112": 71, "F112–H113–O85": 130, "Si81–O85–H113": 84}, "imaginary_wavenumber_per_cm": 568, "stiff_vibrations_per_cm": [2081], "bonded_neighbours_Å": {"Si81": "O78 1.61, O57 1.66, O85 1.76, F112 1.91, Cl111 2.07", "O85": "H113 1.12, Si61 1.67, Si81 1.76", "F112": "H113 1.25, Si81 1.91", "H113": "O85 1.12, F112 1.25"}, "bader_charges_e": {"Si81": 3.18, "O85": -1.55, "F112": -0.8, "H113": 0.7, "sum over the atoms from the gas": -0.1}, "gap_eV": {"r²SCAN+rVV10": 6.23, "HSE06-D3(BJ)": 7.21}, "dipole_e_Å": -0.16}, {"state": "intermediate 1", "is": "a minimum", "energy_eV": 0.6, "lengths_Å": {"Si81–F112": 1.64, "O85–H113": 0.97, "F112–H113": 1.87, "Si81–O85": 2.01}}, {"state": "the path's end", "is": "a minimum", "energy_eV": 0.52, "lengths_Å": {"Si81–F112": 1.59, "O85–H113": 0.96, "F112–H113": 1.67, "Si81–O85": 3.39}, "stiff_vibrations_per_cm": [3819], "bonded_neighbours_Å": {"Si81": "F112 1.59, O57 1.60, O78 1.61, Cl111 2.04", "O85": "H113 0.96, Si61 1.60", "F112": "Si81 1.59", "H113": "O85 0.96"}, "bader_charges_e": {"Si81": 3.18, "O85": -1.48, "F112": -0.84, "H113": 0.68, "sum over the atoms from the gas": -0.16}, "gap_eV": {"r²SCAN+rVV10": 6.55, "HSE06-D3(BJ)": 7.63}, "dipole_e_Å": -0.01}]}, "structures": {"about": "Positions in Å of the reacting groups and the atoms that hold them, with the vacuum along +z. The minima and saddles are r²SCAN+rVV10's. The slab is periodic in its plane, so two bonded atoms may be printed a cell apart.", "the path's start": "O57 5.35 11.18 11.67; Si61 7.41 14.09 11.85; O78 3.75 13.12 12.40; Si81 5.10 12.32 12.77; O85 6.34 13.39 12.87; Cl111 4.92 11.53 14.63; F112 6.00 15.14 14.89; H113 6.13 14.46 14.24", "the saddle": "O57 5.41 11.38 11.68; Si61 7.49 14.10 11.81; O78 3.67 13.10 12.42; Si81 5.00 12.35 12.96; O85 6.43 13.36 12.88; Cl111 4.69 10.87 14.37; F112 4.97 13.56 14.44; H113 6.01 13.84 13.80", "the path's end": "O57 4.99 10.67 11.74; Si61 7.54 14.42 11.78; O78 3.60 12.72 12.50; Si81 4.55 11.53 13.02; O85 6.52 14.29 13.01; Cl111 3.70 10.52 14.58; F112 5.85 12.01 13.79; H113 6.54 13.52 13.58"}, "run_times": ["search for the lowest product with the learned potential PET-MAD and D3(BJ) (113 atoms): 565 s on 16 vCPUs (AMD EPYC).", "search for the step's paths with the learned potential PET-MAD and D3(BJ) (113 atoms): 2,195 s on 16 vCPUs (AMD EPYC).", "starts for a second search with the learned potential PET-MAD and D3(BJ) (113 atoms): 510 s on 8 vCPUs (AMD EPYC).", "searches for saddles and their ends with a learned potential, and not DFT (113 atoms): 64 s on one shared H100.", "single points on a second search's paths with the learned potential PET-MAD and D3(BJ) (113 atoms): 134 s on 4 vCPUs (AMD EPYC).", "first guesses at the step's saddles with the learned potential PET-MAD and D3(BJ) (113 atoms): 393 s on 16 vCPUs (AMD EPYC).", "relaxations with a learned potential, and not DFT (113 atoms): 44 s on one shared H100.", "checks of the proposed structures with the learned potential PET-MAD and D3(BJ) (113 atoms): 20 s on 8 vCPUs (AMD EPYC).", "single points of a molecule or a capped cluster in HSE06-D3(BJ), ωB97M-V, r²SCAN+rVV10, in a triple-zeta basis, in PySCF, 5 runs (2 to 13 atoms): 10 to 83 s each on 8 vCPUs (AMD EPYC).", "CCSD(T) of a molecule or a capped cluster in a triple-zeta basis, with MP2 in a quadruple-zeta one, in PySCF, 2 runs (2 to 11 atoms): 10 to 104 s each on 8 vCPUs (AMD EPYC).", "CCSD(T) of a molecule or a capped cluster in a triple-zeta basis, with MP2 in a quadruple-zeta one, in PySCF, 3 runs (13 atoms): 168 to 240 s each on 16 vCPUs (AMD EPYC)."]}